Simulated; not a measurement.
{"formula": "Ba3YIrO6", "space_group": "R-3c", "property": "dielectric response", "method": {"name": "r²SCAN perturbation theory, at 0 K", "program": "dft", "known_error": "In our tests against measurements, in r²SCAN, electronic permittivities under 5, in transition metals' compounds, were typically 10% off (4 crystals), and static ones under 20 were 4% off (85, mostly measured at room temperature)."}, "notes": ["The indices and the reflectance, at normal incidence, hold well below the gap and above the vibrations, and the polarisability is by Clausius and Mossotti's relation. A single permittivity is a mean over directions, and the single index and the reflectance follow from the mean electronic permittivity. The principal indices are listed lowest first, and the birefringence is their spread.", "Tensors have x along a and y in the plane of a and b, and a Born tensor is that of the atom at its site's listed position, with a row for each direction of the field.", "The listed frequencies are harmonic, at Γ and transverse, with each degenerate set given once. Stability away from Γ wasn't calculated.", "The values leave out spin–orbit coupling.", "The remaining notes are on the crystal's structure and ground state.", "In our tests on compounds of Rh, Ir, Pd, Pt or Au with oxygen or a halogen, the gap in r²SCAN was typically 30 to 50% narrower than HSE06's, which may itself be too wide.", "With spin–orbit coupling a gap in r²SCAN is usually too narrow, so it needn't be nearer the real one than the gap without."], "structure": {"cell": {"a": 10.286, "c": 11.64}, "sites": [["Ba", "18e", 0.3675, 0, 0.25], ["Y", "6a", 0, 0, 0.25], ["Ir", "6b", 0, 0, 0], ["O", "36f", 0.0184, 0.1684, 0.3857]], "relaxed_in": "r²SCAN", "starting_structure": "a guess, made by putting other elements into another crystal's structure, and relaxing or resizing it with learned potentials"}, "values": {"static_permittivity": 15.0, "electronic_permittivity": 4.81, "ionic_permittivity": 10.2, "refractive_index": 2.19, "principal_refractive_indices": [2.137, 2.137, 2.299], "birefringence": 0.162, "reflectance_below_the_gap": 0.14, "electronic_polarisability_Å3_per_formula_unit": 23.7, "static_permittivity_tensor": [[14.3, 0, 0], [0, 14.3, 0], [0, 0, 16.4]], "electronic_permittivity_tensor": [[4.57, 0, 0], [0, 4.57, 0], [0, 0, 5.29]], "born_charges_e": [{"site": "Ba", "mean": 2.92, "tensor": [[3.0, 0, 0], [0, 3.24, 0.44], [0, 0.35, 2.52]]}, {"site": "Y", "mean": 3.57, "tensor": [[2.26, 0, 0], [0, 2.26, 0], [0, 0, 6.17]]}, {"site": "Ir", "mean": 0.92, "tensor": [[0.8, -0.01, 0], [0.01, 0.8, 0], [0, 0, 1.14]]}, {"site": "O", "mean": -2.21, "tensor": [[-1.78, 0.43, -0.21], [0.36, -2.36, 0.4], [-0.24, 0.44, -2.48]]}], "infrared_active_frequencies_cm-1": [87, 94, 103, 110, 125, 136, 191, 223, 252, 296, 333, 365, 384, 390, 437, 455, 486], "permittivity_that_each_adds": [0.22, 0.0, 0.98, 0.01, 4.13, 0.68, 0.02, 1.12, 0.0, 0.18, 0.36, 0.0, 1.35, 0.08, 0.05, 0.51, 0.51], "other_optical_frequencies_cm-1": [84, 89, 92, 105, 115, 129, 133, 169, 178, 195, 204, 208, 249, 271, 298, 354, 364, 381, 452, 461, 500, 509, 518, 529, 552], "highest_polar_longitudinal_frequency_cm-1": 563}, "ground_state": {"method": "r²SCAN", "program": "dft", "energy_above_hull_meV_per_atom": 0, "magnetic_order": "none"}, "notes_on_the_results": {"notes": ["Of the 10.2 that the ions add to the mean permittivity, 4.13 comes from the vibration at 125 cm⁻¹ (kinetic energy 47% Ir and 44% Ba), 1.35 from that at 384 cm⁻¹ (80% O and 16% Ir) and 1.12 from that at 223 cm⁻¹ (64% Y, 23% Ir and 12% O). The lowest vibration that adds 0.1 or more is at 87 cm⁻¹ (90% Ba), and adds 0.22. The polar vibrations' mean frequency, weighted by what each adds and taken over inverse squares, is 148 cm⁻¹.", "The lowest optical vibration's kinetic energy is 96% Ba, and the highest one's 100% O.", "The structure's symmetry forbids piezoelectricity."]}, "run_times": {"this_property": ["r²SCAN DFPT Γ-point phonons, permittivity and Born charges with their ground state (22 atoms, 54 k-points, further k-points of its own for the field's response): 58 s on 16 vCPUs (AMD EPYC)."]}}